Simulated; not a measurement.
{"material": "P-3m1 PtSe₂(0001) on P4₂/nmc HfO₂(101)", "family": "metals on semiconductors and insulators", "design": {"substrate": "HfO2 P4_2/nmc", "film": "PtSe2", "fit": 1}, "method": "One abrupt interface between two stoichiometric slabs in vacuum, at 0 K, with the film strained to the substrate. Indices are on the axes of each space group's standard setting. Each crystal was relaxed beforehand in r²SCAN+rVV10 in VASP. The learned potential PET-MAD ranked its faces and endings, and with D3 chose the arrangement, and but for magnetic metals and some other magnets set the film's thinning and inner displacements and each slab's far face, which DFT holds as they are. r²SCAN+rVV10 in our DFT code (PAW, 480 eV, dipole correction) relaxed up to 6 Å on each side of the interface, and the same atoms of each slab alone, for up to three pairs of endings. The values are those of the pair with the highest work of separation less the cost of its two cuts, which is the potential's less what the bare slabs gain in DFT. Band edges are those of the unstrained bulk crystals in HSE06, plus any spin–orbit shift from r²SCAN in VASP, lined up by the atoms' potentials in each slab's middle, and followed to the interface along any field there.", "check_against_measurements": {"summary": "The barriers were compared with published measurements on 249 pairs, whatever face was measured and with a pair's two barriers related by its measured gap, and were 0.45 eV off for electrons and 0.53 for holes (root mean square), with the largest misses on wide gaps. Their differences between two substrates under one metal beat predicting none, though for electrons only narrowly without the gaps of over 5 eV, but those between two metals on one substrate didn't: they were 0.44 eV off against 0.38, though 70% of those measured at 0.2 eV or more had the right sign. The works were compared with those of 62 pairs, mostly from liquid drops on ceramics or glass and then raised by 28% (the median by which the solid metals' calculated surface energies exceed their liquids' measured surface tensions), and were 0.76 J/m² too high on average, most of all on nitrides, SiC and diamond, and their differences were worse than predicting none (1.04 against 0.54 J/m²). The dipole is unchecked. Where two metals' barriers were calculated to differ by 0.65 eV or more, the measured difference was typically a third of that, so a ranking of metals is the calculation's, and may not hold in real contacts. The 25 electron barriers that were calculated at 0.6 eV or less, with 1.5 eV or more for holes, were 0.5 eV too low on average. About a fifth of the library was added after this comparison: most of its magnets, ordered alloys and semimetals, every crystal of over 24 atoms, and those with Pr, Nd or a noble gas. Eleven electron barriers with those metals, seven of them Cr's, were then 0.77 eV off, or 0.43 without Cr on BN, which was 2.2 eV too low. Three more were stopped unfinished.", "properties": {"electron barrier": {"bar": "missed, with an error in a change of substrate of 0.63 eV, against a bar of 0.40 and 1.31 for predicting no change", "least_change_taken_as_resolved": "0.65 eV"}, "hole barrier": {"bar": "missed, with an error in a change of substrate of 0.80 eV, against a bar of 0.40 and 1.71 for predicting no change", "least_change_taken_as_resolved": "0.8 eV"}}, "failed": {"a barrier's change between two metals on one substrate": "an error of 0.44 eV, against a bar of 0.40 and 0.38 for predicting no change", "work of separation": "an error in a change of 1.04 J/m², against a bar of 0.45 and 0.54 for predicting no change"}}, "known_limit": "Against measurements of liquid metals on crystals with a gap, this method's works of separation did worse than predicting no change. They are those of ideal, clean faces, and can be many times the measured ones, above all on diamond, SiC and nitrides.", "warnings": ["Nothing tests how far the two crystals would react in time, or whether this interface could be grown. Other faces, endings or oxygen contents can give very different values."], "caution": "Some of these results are doubtful; see the notes after them.", "substrate": {"formula": "HfO2", "space_group": "P4_2/nmc", "lattice_lengths_A": [3.564, 3.564, 5.152], "face": "(101)", "cells_in_the_ending": 1, "outer_planes_before_relaxing": "O₂, Hf₂ at 0.9 Å, O₂ at 1.6 Å, O₂ at 3.1 Å", "on_the_relaxed_bare_face": "each element's outermost atom lies at a depth of 0.0 Å for O and 0.8 Å for Hf", "hse06_gap_eV": 6.3, "r2scan_rvv10_gap_without_spin_orbit_coupling_eV": 5.16, "spin_orbit_coupling_included": true, "bare_ionisation_energy_eV": 8.32, "bare_electron_affinity_eV": 2.02}, "film": {"formula": "PtSe2", "space_group": "P-3m1", "lattice_lengths_A": [3.73, 3.73, 5.346], "face": "(0001)", "cells_in_the_ending": 1, "outer_planes_before_relaxing": "Se, Pt at 1.3 Å, Se at 2.6 Å", "on_the_relaxed_bare_face": "each element's outermost atom lies at a depth of 0.0 Å for Se and 1.4 Å for Pt", "note": "The lattice lengths are the unstrained crystal's, and the bare levels the strained film's.", "bare_work_function_eV": 4.97}, "fit": "2 cells of PtSe₂(0001) on 1 of HfO₂(101), with [11-20] along [010], in 22.3 Å² and 60 atoms; the film is strained by −3.0% and −4.5% in the plane and +6.1% along its normal", "values": {"electron_barrier_eV": 3.39, "hole_barrier_eV": 2.91, "work_of_separation_J_per_m2": 0.58, "shortest_distance_across_A": 2.99, "interface_dipole_eV": -0.44}, "standard_errors": {"electron_barrier_eV": 0.32, "hole_barrier_eV": 0.32, "interface_dipole_eV": 0.32}, "definitions": {"electron_barrier_eV": "The substrate's conduction edge less the Fermi level.", "hole_barrier_eV": "The Fermi level less the substrate's valence edge.", "work_of_separation_J_per_m2": "The energy to part the interface into two relaxed slabs, with the film still strained.", "shortest_distance_across_A": "The shortest distance between an atom of the substrate and one of the film.", "interface_dipole_eV": "How far joining raises the film's levels against the substrate's, from where a common vacuum level puts them.", "standard_errors": "Rough allowances for tied endings, a field in a slab, charge in r²SCAN's bands or a semimetal's gap on the k-mesh. They aren't statistical, and leave out the method's own error."}, "search": ["the learned potential PET-MAD, with D3's dispersion, relaxed 32 placings, and has a work of separation of 0.66 J/m² for this one", "HfO₂ ends, before relaxing and in one cell of its face, in O₂, Hf₂ at 0.9 Å, O₂ at 1.6 Å, O₂ at 3.1 Å", "PtSe₂ ends, before relaxing and in one cell of its face, in Se, Pt at 1.3 Å, Se at 2.6 Å"], "other_endings": [], "bonding": "shortest distance across 2.99 Å (Se–O, the film's atom first); contacts within 1.17 times their covalent radii and 0.7 Å of both atoms' shortest: Se–Hf 9.0 per nm² at 3.10–3.13 Å", "structure": {"cell_A": [[3.564, 0.0, 0.0], [0.0, 6.265, 0.0], [0.0, 0.0, 50.4]], "symbols": "O O Hf Hf O O O O Hf Hf O O O O Hf Hf O O O O Hf Hf O O O O Hf Hf O O O O Hf Hf O O O O Hf Hf O O Se Pt Se Se Pt Se Se Pt Se Se Pt Se Se Pt Se Se Pt Se", "substrate_atoms": 42, "positions_from_the_learned_potential_A": [[1.77, 5.68, 7.44], [0.0, 2.24, 7.64], [0.01, 4.52, 8.37], [1.78, 1.3, 8.27], [1.79, 3.64, 8.96], [3.56, 0.11, 9.2], [1.78, 1.51, 10.34], [0.0, 4.26, 10.61], [0.0, 0.28, 11.24], [1.78, 3.38, 11.2], [1.78, 5.68, 11.83], [0.0, 2.15, 12.1], [1.78, 3.57, 13.29], [0.0, 0.02, 13.57], [0.0, 2.3, 14.16], [1.78, 5.43, 14.16], [1.78, 1.45, 14.75], [0.0, 4.17, 15.03], [1.78, 5.59, 16.22], [0.0, 2.05, 16.5], [0.0, 4.33, 17.09], [1.78, 1.2, 17.09], [1.78, 3.47, 17.68], [0.0, 6.2, 17.97], [1.78, 1.36, 19.15], [0.0, 4.08, 19.43], [0.0, 0.09, 20.02], [1.78, 3.22, 20.02], [1.78, 5.5, 20.61], [0.0, 1.96, 20.9], [1.78, 3.37, 22.09], [3.56, 6.12, 22.37], [3.56, 2.13, 22.97], [1.78, 5.24, 22.94], [1.78, 1.27, 23.59], [3.56, 4.01, 23.83], [1.78, 5.41, 24.99], [3.56, 1.88, 25.26], [3.56, 4.2, 25.88], [1.78, 1.01, 25.84], [1.78, 3.28, 26.5], [3.56, 6.08, 26.73], [3.55, 0.1, 42.96], [1.77, 5.31, 41.56], [1.77, 1.12, 40.19], [3.55, 0.04, 37.36], [1.77, 5.26, 35.97], [1.77, 1.07, 34.58], [3.55, 6.25, 31.72], [1.77, 5.2, 30.32], [1.77, 1.03, 28.97], [1.77, 3.23, 42.96], [3.55, 2.18, 41.56], [3.55, 4.26, 40.19], [1.77, 3.18, 37.36], [3.55, 2.12, 35.97], [3.55, 4.2, 34.58], [1.77, 3.14, 31.71], [3.55, 2.07, 30.34], [3.55, 4.13, 28.99]], "relaxed_positions_A": [[1.77, 5.68, 7.44], [0.0, 2.24, 7.64], [0.01, 4.52, 8.37], [1.78, 1.3, 8.27], [1.79, 3.64, 8.96], [3.56, 0.11, 9.2], [1.78, 1.51, 10.34], [0.0, 4.26, 10.61], [0.0, 0.28, 11.24], [1.78, 3.38, 11.2], [1.78, 5.68, 11.83], [0.0, 2.15, 12.1], [1.78, 3.57, 13.29], [0.0, 0.02, 13.57], [0.0, 2.3, 14.16], [1.78, 5.43, 14.16], [1.78, 1.45, 14.75], [0.0, 4.17, 15.03], [1.78, 5.59, 16.22], [0.0, 2.05, 16.5], [0.0, 4.33, 17.09], [1.78, 1.2, 17.09], [1.78, 3.47, 17.68], [0.0, 6.2, 17.97], [1.78, 1.36, 19.15], [0.0, 4.08, 19.43], [0.0, 0.09, 20.02], [1.78, 3.22, 20.02], [1.78, 5.5, 20.61], [0.0, 1.96, 20.9], [1.78, 3.37, 22.09], [3.56, 6.12, 22.36], [3.56, 2.13, 22.97], [1.78, 5.25, 22.94], [1.78, 1.26, 23.58], [3.56, 4.01, 23.82], [1.78, 5.41, 24.99], [3.56, 1.88, 25.24], [3.56, 4.21, 25.88], [1.78, 1.02, 25.83], [1.78, 3.27, 26.48], [3.56, 6.1, 26.73], [3.56, 0.11, 43.08], [1.78, 5.32, 41.69], [1.78, 1.13, 40.31], [3.56, 0.05, 37.48], [1.77, 5.26, 36.09], [1.77, 1.08, 34.7], [3.56, 6.24, 31.71], [1.78, 5.2, 30.31], [1.78, 1.03, 28.96], [1.78, 3.24, 43.08], [3.56, 2.19, 41.69], [3.56, 4.26, 40.31], [1.77, 3.18, 37.48], [3.56, 2.13, 36.09], [3.56, 4.21, 34.7], [1.78, 3.13, 31.71], [3.56, 2.07, 30.34], [3.56, 4.13, 28.98]], "largest_force_eV_per_A": 0.063}, "notes_on_the_results": {"warnings": ["PtSe₂ has few states at its Fermi level, which its faces, strain or doping can therefore move, and it's calculated without spin–orbit coupling. On this k-mesh its slab shows a gap of 0.64 eV, within which that level is unsure, and the standard errors allow half of it.", "The calculated cell of PtSe₂ differs in shape from its measured one by over 5%, so the fit and the strains may not be the real crystal's."]}, "run_times": ["structure search with the learned potential PET-MAD and D3 (60 atoms): 82 s on 16 vCPUs (AMD EPYC).", "r²SCAN+rVV10 potentials and edges of a bulk crystal in our DFT code (6 atoms): 4 s on 16 vCPUs (AMD EPYC).", "HSE06 band edges of a bulk crystal in our DFT code (6 atoms): 7 s on 16 vCPUs (AMD EPYC).", "r²SCAN+rVV10 relaxation of a slab in our DFT code, 3 runs (18 to 60 atoms): 34 to 363 s each on 16 vCPUs (AMD EPYC, Intel Xeon).", "r²SCAN+rVV10 single point of a slab in our DFT code, 3 runs (18 to 60 atoms): 82 to 748 s each on 16 vCPUs (AMD EPYC, Intel Xeon)."]}